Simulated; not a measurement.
{"subject": "A step of wet etching: the Si–Si bond of SiHF₂–SiH₃, attacked in water by HF₂⁻, with 3 further water molecules", "context": "The cluster is a free molecule that stands for one site of silicon, with no lattice to hold it. The etchant is met in buffered and dilute HF. Clusters and etchants are crossed systematically, so this needn't be a workable etch, and one step's rate isn't a film's etch rate.", "cluster_smiles": "F[SiH:1](F)[SiH3:2]", "etchant_smiles": "[F-:3].F", "numbered_atoms": "1 is the centre, 2 leaves it, and 3 or an atom like it attacks. Protons on N, O, S and halogens are free to move, so the names are of the starting forms.", "total_charge": -1, "method": {"search": "A learned potential (OrbMol-v2), with a correction for the solvent that we fitted to DFT, searched at random for the complexes, intermediates and saddles, with protons passing directly or by way of the other molecules. It kept only paths on which the named etchant breaks the named bond, though a water may bind the centre too, and which leave the cluster's other bonds whole. So an attack by another of the molecules, on another bond or on a capping group may be faster. Most of that search ran on a quicker network that we taught to copy the potential, which then refined the lowest. All structures are closed shells, so no path by way of radicals, or of the solid's own electrons and holes, was searched.", "structures_and_vibrations": "B3LYP-D4 in PySCF, in a C-PCM continuum of water with SMD's radii (but at least 2 Å for metals), then converged the lowest candidates, followed each saddle downhill to both its ends by relaxations in short steps, and gave the vibrations, by differences of its forces. Its basis is def2-SVP on H to F, and def2-TZVP on heavier atoms without the main groups' f functions, with diffuse functions on N, chalcogens and halogens. Every structure, vibration and energy here is from DFT or beyond. ", "energies": "Final energies are single points by PySCF, in the def2-TZVPD basis with density fitting, in SMD's continuum of water at 25 °C, with SMD18's radii for Br and I and at least 2 Å for each metal. Elements past Kr have def2's scalar-relativistic core potentials, and there is no other relativity, no spin–orbit coupling and no counterpoise correction. The second continuum is C-PCM, with 1.2 times the van der Waals radii (1.32 Å for H, and at least 2.4 Å for metals) and no surface tensions. The values in a vacuum are on the same structures. There most ions with two or more negative charges don't bind their last electrons, which only the basis holds in. CCSD(T) is a composite estimate of its basis limit in a vacuum, with ωB97M-V's solvation energy added: Hartree–Fock in quadruple zeta, MP2's correlation extrapolated from triple and quadruple zeta (both by PySCF), and Psi4's DLPNO-CCSD(T) less its local MP2 in triple zeta, with its normal cut-offs, but for a tight one on pairs and looser ones on triples. The bases are jun-cc-pV(n+d)Z for H, B to F and Al to Cl, cc-pwCVnZ for the d block, and aug-cc-pwCVnZ less its highest diffuse shell for the heavier p block, with core potentials from Cu on. The d block's outer cores and the heavier p block's d shells are correlated, and other cores are frozen. On 14 small reactions of ours, the local approximation was 0.014 eV (0.6% of their mean size) from canonical CCSD(T) on average, and at most 0.04 eV (3%), and bound every complex a little too weakly.", "charges_and_bond_orders": "Charges, Wiberg's bond orders (both in intrinsic atomic orbitals) and frontier levels are ωB97M-V's in SMD. Atoms are numbered by their lines in that point's own structure, and angles are in degrees.", "free_energies": "A free energy adds to each method's energy the zero-point and thermal terms of a rigid rotor and harmonic oscillator, with Grimme's free-rotor entropy for soft modes, at 1 mol/L. Each state is the lowest arrangement that was found for it, with no symmetry number or entropy of conformers, so values are for one bond. Changes of conformer and of hydrogen bonds, the moves of protons away from an intermediate's centre or within the reactants' and products' complexes, and a metal's uptake of water are all taken to be fast.", "barriers_and_rates": "The barrier is the largest rise in free energy along the path, from the separate reactants, their complex, or any intermediate that is reached before that rise's top. B3LYP-D4, with estimated thermal terms, judges which minima off the path are so reached. But where such a minimum seemed deep enough to raise the barrier, and its way in lay within about 30 kJ/mol of that top, ωB97M-V at 25 °C settles it for all methods. Every method's barrier is along the path that is lowest by ωB97M-V, which needn't be its own lowest. Rates are Eyring's, with no tunnelling or recrossing. The continuum is that of pure water at 25 °C at every temperature, which is a rough stand-in for a hot or concentrated bath, and its own entropy is counted in the energy. Bringing molecules together costs a gas's entropy here, so a barrier from the separate reactants probably grows too fast with temperature, by roughly 15 kJ/mol in 100 K, and these rates give no reliable activation energy."}, "known_errors": "These calculations missed their check against measurements, in every method. On 31 measured rates of molecules in water, ωB97M-V's barriers are 13 kJ/mol (17%) off on average, which is over a hundredfold in rate. It orders 49 of 53 clearly different pairs of molecules' rates rightly, but its differences are about as far off as the measured ones are large. Against 19 etch rates of Si, Ge and their compounds, each taken as one site's barrier, it's 27 kJ/mol (30%) off, and orders only 16 of 21 clear pairs rightly, so it doesn't predict selectivities. Its 22 activation energies are 30 kJ/mol (51%) too low on average. No molecule tested an oxidation, fluoride's attack on Si, or any bond of Si or Ge but Si–O, and nothing tested HfO₂, ZrO₂, a low-k film or any III–V compound but AlN. For Si–Si and Si–H bonds, ωB97M-V's barriers are 4 kJ/mol (5%) off on average against five etch rates of silicon, in baths with no oxidant. In our own tests, three new searches in place of the one, with an earlier and less thorough way of following them up, moved 102 barriers by 4 kJ/mol (6%) on average, 13 of them by over 10, and by at most 26. Converging and vibrating the structures again in a triple-zeta basis on every atom moved 21 smaller cases' barriers by 1.2 kJ/mol (1.4%) on average, and by at most 4. The forces leave out the grid's response. Adding it, on a finer grid, moved 34 structures' free energies by 0.3 kJ/mol on average (0.4% of a typical barrier), and by at most 3.", "separate_reactants": {"about": "The zero of every level is the cluster alone at 1 mol/L, and the etchant together with its waters at 1 mol/L, each in the continuum. The etchant's waters are arranged as in a further search, for forms with fewer hydrogen bonds, whose softer vibrations lower the free energy. ", "cluster": {"centre": "Si2", "centre's_charge": 1.35, "centre's_neighbours": [{"atoms": "Si2–Si4", "group": "SiH₃, which leaves", "length_ang": 2.346, "bond_order": 0.95, "charge": 0.35}, {"atoms": "Si2–F1", "group": "F", "length_ang": 1.621, "bond_order": 0.63, "charge": -0.59, "hydrogen_bonds_accepted": 0, "angle_from_the_leaving_atom": 110}, {"atoms": "Si2–F3", "group": "F", "length_ang": 1.621, "bond_order": 0.63, "charge": -0.59, "hydrogen_bonds_accepted": 0, "angle_from_the_leaving_atom": 109}, {"atoms": "Si2–H5", "group": "H", "length_ang": 1.476, "bond_order": 0.89, "charge": -0.18, "angle_from_the_leaving_atom": 119}], "highest_filled_eV": -10.514, "lowest_empty_eV": 1.002}, "etchant_with_its_waters": {"molecules": "HF₂⁻ + 3 H₂O", "highest_filled_eV": -11.33, "imaginary_modes_counted_as_real_per_cm": ["52i"]}}, "mechanism": "associative: the centre takes a new group, and the bond breaks afterwards", "lowest_path_found": [{"point": "the reactants' complex", "molecules": "Si₂H₄F₂ + HF₂⁻ + 3 H₂O", "free_energy_at_25_C_kJ_per_mol": {"ωB97M-V": 21.6, "PBE0-D3(BJ)": 28.4, "r²SCAN-D4": 20.7, "LC-ωPBE-D3(BJ)": 28.1, "CCSD(T)": 31.0, "ωB97M-V in C-PCM": 20.0}, "energy_without_thermal_terms_by_ωB97M-V_kJ_per_mol": -38.8, "centre": "Si2", "centre's_charge": 1.31, "centre's_neighbours": [{"atoms": "Si2–Si4", "group": "SiH₃, which leaves", "length_ang": 2.33, "bond_order": 0.95, "charge": 0.36}, {"atoms": "Si2–F1", "group": "F", "length_ang": 1.637, "bond_order": 0.59, "charge": -0.6, "hydrogen_bonds_accepted": 0, "angle_from_the_leaving_atom": 109}, {"atoms": "Si2–F3", "group": "F", "length_ang": 1.642, "bond_order": 0.58, "charge": -0.61, "hydrogen_bonds_accepted": 0, "angle_from_the_leaving_atom": 108}, {"atoms": "Si2–H10", "group": "H", "length_ang": 1.468, "bond_order": 0.88, "charge": -0.19, "angle_from_the_leaving_atom": 126}]}, {"point": "saddle 1", "what": "Between the two ends of its descents, Si2–F5 forms.", "unstable_mode_per_cm": "73i", "that_mode_mostly_changes": ["Si2–F5"], "free_energy_at_25_C_kJ_per_mol": {"ωB97M-V": 22.0, "PBE0-D3(BJ)": 29.8, "r²SCAN-D4": 22.7, "LC-ωPBE-D3(BJ)": 29.2, "CCSD(T)": 31.5, "ωB97M-V in C-PCM": 21.1}, "energy_without_thermal_terms_by_ωB97M-V_kJ_per_mol": -41.7, "centre": "Si2", "centre's_charge": 1.32, "centre's_neighbours": [{"atoms": "Si2–Si4", "group": "SiH₃, which leaves", "length_ang": 2.329, "bond_order": 0.95, "charge": 0.35}, {"atoms": "Si2–F1", "group": "F", "length_ang": 1.636, "bond_order": 0.6, "charge": -0.6, "hydrogen_bonds_accepted": 0, "angle_from_the_leaving_atom": 113}, {"atoms": "Si2–F3", "group": "F", "length_ang": 1.66, "bond_order": 0.56, "charge": -0.62, "hydrogen_bonds_accepted": 0, "angle_from_the_leaving_atom": 104}, {"atoms": "Si2–F5", "group": "F", "length_ang": 2.287, "bond_order": 0.17, "charge": -0.6, "hydrogen_bonds_accepted": 2, "angle_from_the_leaving_atom": 78}, {"atoms": "Si2–H10", "group": "H", "length_ang": 1.468, "bond_order": 0.88, "charge": -0.19, "angle_from_the_leaving_atom": 127}]}, {"point": "intermediate 1", "what": "an adduct", "molecules": "Si₂H₄F₃⁻ + HF + 3 H₂O", "free_energy_at_25_C_kJ_per_mol": {"ωB97M-V": 1.5, "PBE0-D3(BJ)": 5.4, "r²SCAN-D4": -2.7, "LC-ωPBE-D3(BJ)": 8.4, "CCSD(T)": 10.8, "ωB97M-V in C-PCM": 3.1}, "energy_without_thermal_terms_by_ωB97M-V_kJ_per_mol": -74.0, "centre": "Si2", "centre's_charge": 1.34, "centre's_neighbours": [{"atoms": "Si2–Si4", "group": "SiH₃, which leaves", "length_ang": 2.356, "bond_order": 0.92, "charge": 0.28}, {"atoms": "Si2–F1", "group": "F", "length_ang": 1.752, "bond_order": 0.45, "charge": -0.64, "hydrogen_bonds_accepted": 1, "angle_from_the_leaving_atom": 92}, {"atoms": "Si2–F3", "group": "F", "length_ang": 1.668, "bond_order": 0.56, "charge": -0.59, "hydrogen_bonds_accepted": 1, "angle_from_the_leaving_atom": 121}, {"atoms": "Si2–F5", "group": "F", "length_ang": 1.769, "bond_order": 0.43, "charge": -0.64, "hydrogen_bonds_accepted": 1, "angle_from_the_leaving_atom": 89}, {"atoms": "Si2–H10", "group": "H", "length_ang": 1.48, "bond_order": 0.87, "charge": -0.21, "angle_from_the_leaving_atom": 125}]}, {"point": "saddle 2", "what": "Between the two ends of its descents, Si2–F5 forms and H15 moves from F5 to O7.", "unstable_mode_per_cm": "187i", "that_mode_mostly_changes": ["Si2–F5", "F5–H15", "O7–H15"], "free_energy_at_25_C_kJ_per_mol": {"ωB97M-V": 32.5, "PBE0-D3(BJ)": 39.2, "r²SCAN-D4": 26.8, "LC-ωPBE-D3(BJ)": 40.8, "CCSD(T)": 53.9, "ωB97M-V in C-PCM": 35.0}, "energy_without_thermal_terms_by_ωB97M-V_kJ_per_mol": -41.4, "centre": "Si2", "centre's_charge": 1.39, "centre's_neighbours": [{"atoms": "Si2–Si4", "group": "SiH₃, which leaves", "length_ang": 2.369, "bond_order": 0.86, "charge": 0.25}, {"atoms": "Si2–F1", "group": "F", "length_ang": 1.74, "bond_order": 0.46, "charge": -0.67, "hydrogen_bonds_accepted": 0, "angle_from_the_leaving_atom": 89}, {"atoms": "Si2–F3", "group": "F", "length_ang": 1.694, "bond_order": 0.51, "charge": -0.65, "hydrogen_bonds_accepted": 0, "angle_from_the_leaving_atom": 99}, {"atoms": "Si2–F5", "group": "F", "length_ang": 2.233, "bond_order": 0.19, "charge": -0.62, "hydrogen_bonds_accepted": 1, "angle_from_the_leaving_atom": 83}, {"atoms": "Si2–F6", "group": "F", "length_ang": 1.786, "bond_order": 0.42, "charge": -0.64, "hydrogen_bonds_accepted": 1, "angle_from_the_leaving_atom": 90}, {"atoms": "Si2–H10", "group": "H", "length_ang": 1.485, "bond_order": 0.81, "charge": -0.26, "angle_from_the_leaving_atom": 162}], "other_changing_bonds": [{"atoms": "F5–H15", "length_ang": 1.22, "bond_order": 0.34}, {"atoms": "O7–H15", "length_ang": 1.137, "bond_order": 0.49}]}, {"point": "intermediate 2", "what": "an adduct", "molecules": "Si₂H₄F₄²⁻ + H₃O⁺ + 2 H₂O", "free_energy_at_25_C_kJ_per_mol": {"ωB97M-V": 30.2, "PBE0-D3(BJ)": 37.5, "r²SCAN-D4": 24.4, "LC-ωPBE-D3(BJ)": 40.0, "CCSD(T)": 52.6, "ωB97M-V in C-PCM": 38.4}, "energy_without_thermal_terms_by_ωB97M-V_kJ_per_mol": -53.3, "centre": "Si2", "centre's_charge": 1.42, "centre's_neighbours": [{"atoms": "Si2–Si4", "group": "SiH₃, which leaves", "length_ang": 2.4, "bond_order": 0.8, "charge": 0.2}, {"atoms": "Si2–F1", "group": "F", "length_ang": 1.8, "bond_order": 0.41, "charge": -0.64, "hydrogen_bonds_accepted": 1, "angle_from_the_leaving_atom": 91}, {"atoms": "Si2–F3", "group": "F", "length_ang": 1.739, "bond_order": 0.46, "charge": -0.67, "hydrogen_bonds_accepted": 0, "angle_from_the_leaving_atom": 91}, {"atoms": "Si2–F5", "group": "F", "length_ang": 1.853, "bond_order": 0.37, "charge": -0.62, "hydrogen_bonds_accepted": 1, "angle_from_the_leaving_atom": 90}, {"atoms": "Si2–F6", "group": "F", "length_ang": 1.746, "bond_order": 0.45, "charge": -0.67, "hydrogen_bonds_accepted": 0, "angle_from_the_leaving_atom": 89}, {"atoms": "Si2–H10", "group": "H", "length_ang": 1.501, "bond_order": 0.78, "charge": -0.3, "angle_from_the_leaving_atom": 177}]}, {"point": "saddle 3", "what": "Between the two ends of its descents, Si2–Si4 breaks.", "unstable_mode_per_cm": "134i", "that_mode_mostly_changes": ["Si2–Si4"], "free_energy_at_25_C_kJ_per_mol": {"ωB97M-V": 63.8, "PBE0-D3(BJ)": 71.5, "r²SCAN-D4": 53.4, "LC-ωPBE-D3(BJ)": 89.9, "CCSD(T)": 82.8, "ωB97M-V in C-PCM": 69.2}, "energy_without_thermal_terms_by_ωB97M-V_kJ_per_mol": -17.0, "centre": "Si2", "centre's_charge": 1.7, "centre's_neighbours": [{"atoms": "Si2–Si4", "group": "SiH₃, which leaves", "length_ang": 3.085, "bond_order": 0.26, "charge": -0.22}, {"atoms": "Si2–F1", "group": "F", "length_ang": 1.692, "bond_order": 0.51, "charge": -0.65, "hydrogen_bonds_accepted": 0, "angle_from_the_leaving_atom": 86}, {"atoms": "Si2–F3", "group": "F", "length_ang": 1.677, "bond_order": 0.54, "charge": -0.6, "hydrogen_bonds_accepted": 1, "angle_from_the_leaving_atom": 92}, {"atoms": "Si2–F5", "group": "F", "length_ang": 1.658, "bond_order": 0.55, "charge": -0.63, "hydrogen_bonds_accepted": 0, "angle_from_the_leaving_atom": 170}, {"atoms": "Si2–F6", "group": "F", "length_ang": 1.753, "bond_order": 0.45, "charge": -0.6, "hydrogen_bonds_accepted": 1, "angle_from_the_leaving_atom": 88}, {"atoms": "Si2–H10", "group": "H", "length_ang": 1.479, "bond_order": 0.79, "charge": -0.25, "angle_from_the_leaving_atom": 66}]}, {"point": "intermediate 3", "what": "an intermediate with the bond broken and a new group on the centre", "molecules": "SiHF₄⁻ + SiH₃⁻ + H₃O⁺ + 2 H₂O", "free_energy_at_25_C_kJ_per_mol": {"ωB97M-V": 30.9, "PBE0-D3(BJ)": 36.6, "r²SCAN-D4": 21.8, "LC-ωPBE-D3(BJ)": 57.2, "CCSD(T)": 44.4, "ωB97M-V in C-PCM": 35.2}, "energy_without_thermal_terms_by_ωB97M-V_kJ_per_mol": -41.9, "centre": "Si2", "centre's_charge": 1.81, "centre's_neighbours": [{"atoms": "Si2–Si4", "group": "SiH₃, which leaves", "length_ang": 5.139, "bond_order": 0, "charge": -0.27}, {"atoms": "Si2–F1", "group": "F", "length_ang": 1.689, "bond_order": 0.52, "charge": -0.65, "hydrogen_bonds_accepted": 0, "angle_from_the_leaving_atom": 85}, {"atoms": "Si2–F3", "group": "F", "length_ang": 1.645, "bond_order": 0.58, "charge": -0.59, "hydrogen_bonds_accepted": 1, "angle_from_the_leaving_atom": 71}, {"atoms": "Si2–F5", "group": "F", "length_ang": 1.636, "bond_order": 0.6, "charge": -0.6, "hydrogen_bonds_accepted": 0, "angle_from_the_leaving_atom": 43}, {"atoms": "Si2–F6", "group": "F", "length_ang": 1.75, "bond_order": 0.46, "charge": -0.61, "hydrogen_bonds_accepted": 1, "angle_from_the_leaving_atom": 94}, {"atoms": "Si2–H10", "group": "H", "length_ang": 1.47, "bond_order": 0.83, "charge": -0.24, "angle_from_the_leaving_atom": 166}]}, {"point": "saddle 4", "what": "Between the two ends of its descents, H14 moves from O7 to Si4 and H19 moves from O9 to O7.", "unstable_mode_per_cm": "588i", "that_mode_mostly_changes": ["O7–H19", "O9–H19"], "free_energy_at_25_C_kJ_per_mol": {"ωB97M-V": 22.1, "PBE0-D3(BJ)": 25.9, "r²SCAN-D4": 9.3, "LC-ωPBE-D3(BJ)": 46.1, "CCSD(T)": 36.5, "ωB97M-V in C-PCM": 24.6}, "energy_without_thermal_terms_by_ωB97M-V_kJ_per_mol": -39.1, "note": "By ωB97M-V, with the thermal terms, it lies under a neighbouring minimum, and so is no barrier from that side.", "centre": "Si2", "centre's_charge": 1.8, "centre's_neighbours": [{"atoms": "Si2–Si4", "group": "SiH₃, which leaves", "length_ang": 5.104, "bond_order": 0, "charge": -0.23}, {"atoms": "Si2–F1", "group": "F", "length_ang": 1.691, "bond_order": 0.52, "charge": -0.65, "hydrogen_bonds_accepted": 0, "angle_from_the_leaving_atom": 85}, {"atoms": "Si2–F3", "group": "F", "length_ang": 1.648, "bond_order": 0.58, "charge": -0.59, "hydrogen_bonds_accepted": 1, "angle_from_the_leaving_atom": 69}, {"atoms": "Si2–F5", "group": "F", "length_ang": 1.637, "bond_order": 0.6, "charge": -0.6, "hydrogen_bonds_accepted": 0, "angle_from_the_leaving_atom": 46}, {"atoms": "Si2–F6", "group": "F", "length_ang": 1.74, "bond_order": 0.47, "charge": -0.62, "hydrogen_bonds_accepted": 1, "angle_from_the_leaving_atom": 95}, {"atoms": "Si2–H10", "group": "H", "length_ang": 1.47, "bond_order": 0.83, "charge": -0.24, "angle_from_the_leaving_atom": 168}], "other_changing_bonds": [{"atoms": "Si4–H14", "length_ang": 2.165, "bond_order": 0.27}, {"atoms": "O7–H14", "length_ang": 1.05, "bond_order": 0.62}, {"atoms": "O7–H19", "length_ang": 1.239, "bond_order": 0.4}, {"atoms": "O9–H19", "length_ang": 1.186, "bond_order": 0.44}]}, {"point": "the products' complex", "molecules": "SiHF₄⁻ + SiH₄ + 3 H₂O", "free_energy_at_25_C_kJ_per_mol": {"ωB97M-V": -140.1, "PBE0-D3(BJ)": -112.5, "r²SCAN-D4": -133.9, "LC-ωPBE-D3(BJ)": -118.6, "CCSD(T)": -135.8, "ωB97M-V in C-PCM": -139.8}, "energy_without_thermal_terms_by_ωB97M-V_kJ_per_mol": -202.7, "centre": "Si2", "centre's_charge": 1.8, "centre's_neighbours": [{"atoms": "Si2–Si4", "group": "SiH₄, which leaves", "length_ang": 4.225, "bond_order": 0, "charge": 0.57}, {"atoms": "Si2–F1", "group": "F", "length_ang": 1.639, "bond_order": 0.6, "charge": -0.6, "hydrogen_bonds_accepted": 0}, {"atoms": "Si2–F3", "group": "F", "length_ang": 1.694, "bond_order": 0.52, "charge": -0.66, "hydrogen_bonds_accepted": 0}, {"atoms": "Si2–F5", "group": "F", "length_ang": 1.649, "bond_order": 0.58, "charge": -0.58, "hydrogen_bonds_accepted": 1}, {"atoms": "Si2–F6", "group": "F", "length_ang": 1.728, "bond_order": 0.48, "charge": -0.63, "hydrogen_bonds_accepted": 1}, {"atoms": "Si2–H10", "group": "H", "length_ang": 1.471, "bond_order": 0.83, "charge": -0.24}]}], "barrier": {"at_25_C_kJ_per_mol": {"ωB97M-V": 63.8, "PBE0-D3(BJ)": 71.5, "r²SCAN-D4": 56.1, "LC-ωPBE-D3(BJ)": 89.9, "CCSD(T)": 82.8, "ωB97M-V in C-PCM": 69.2}, "range_over_the_methods_kJ_per_mol": 33.8, "that_range_as_percent_of_ωB97M-V's_barrier": 53, "by_ωB97M-V_it_runs": "from the separate reactants to saddle 3", "its_parts_by_ωB97M-V_kJ_per_mol": {"energy_in_a_vacuum": 13.6, "the_continuum": -30.6, "zero_point_energy": 15.2, "thermal_enthalpy": -8.2, "minus_T_times_entropy": 73.8}, "the_same_rise_by_the_structures'_B3LYP-D4_kJ_per_mol": 96.9}, "rates": [{"celsius": 25, "barrier_by_ωB97M-V_kJ_per_mol": 63.8, "log10_of_the_rate_per_second_with_1_mol_per_L_of_etchant": {"ωB97M-V": 1.6, "PBE0-D3(BJ)": 0.3, "r²SCAN-D4": 3.0, "LC-ωPBE-D3(BJ)": -3.0, "CCSD(T)": -1.7, "ωB97M-V in C-PCM": 0.7}, "log10_of_the_dilute_rate_constant_from_the_separate_reactants_by_ωB97M-V_L_per_mol_s": 1.6}, {"celsius": 80, "barrier_by_ωB97M-V_kJ_per_mol": 76.4, "log10_of_the_rate_per_second_with_1_mol_per_L_of_etchant": {"ωB97M-V": 1.6, "PBE0-D3(BJ)": 0.4, "r²SCAN-D4": 3.1, "LC-ωPBE-D3(BJ)": -2.3, "CCSD(T)": -1.2, "ωB97M-V in C-PCM": 0.8}}], "another_path": {"mechanism": "associative: the centre takes a new group, and the bond breaks afterwards", "points": ["the reactants' complex", "saddle 1", "intermediate 1", "saddle 2", "intermediate 2", {"point": "saddle 5", "what": "Between the two ends of its descents, Si2–Si4 breaks and H18 moves from O8 to Si4.", "unstable_mode_per_cm": "123i", "that_mode_mostly_changes": ["Si2–Si4", "Si4–H18"], "free_energy_at_25_C_kJ_per_mol": {"ωB97M-V": 64.9, "PBE0-D3(BJ)": 69.9, "r²SCAN-D4": 50.9, "LC-ωPBE-D3(BJ)": 86.9, "CCSD(T)": 84.0, "ωB97M-V in C-PCM": 70.0}, "energy_without_thermal_terms_by_ωB97M-V_kJ_per_mol": -15.2, "centre": "Si2", "centre's_charge": 1.64, "centre's_neighbours": [{"atoms": "Si2–Si4", "group": "SiH₃, which leaves", "length_ang": 2.845, "bond_order": 0.41, "charge": -0.13}, {"atoms": "Si2–F1", "group": "F", "length_ang": 1.702, "bond_order": 0.5, "charge": -0.65, "hydrogen_bonds_accepted": 0, "angle_from_the_leaving_atom": 86}, {"atoms": "Si2–F3", "group": "F", "length_ang": 1.68, "bond_order": 0.52, "charge": -0.64, "hydrogen_bonds_accepted": 0, "angle_from_the_leaving_atom": 169}, {"atoms": "Si2–F5", "group": "F", "length_ang": 1.697, "bond_order": 0.51, "charge": -0.61, "hydrogen_bonds_accepted": 1, "angle_from_the_leaving_atom": 97}, {"atoms": "Si2–F6", "group": "F", "length_ang": 1.743, "bond_order": 0.46, "charge": -0.62, "hydrogen_bonds_accepted": 1, "angle_from_the_leaving_atom": 89}, {"atoms": "Si2–H10", "group": "H", "length_ang": 1.494, "bond_order": 0.77, "charge": -0.27, "angle_from_the_leaving_atom": 70}], "other_changing_bonds": [{"atoms": "Si4–H18", "length_ang": 2.293, "bond_order": 0.12}]}, "the products' complex"], "barrier_at_25_C_kJ_per_mol": {"ωB97M-V": 64.9, "PBE0-D3(BJ)": 69.9, "r²SCAN-D4": 53.6, "LC-ωPBE-D3(BJ)": 86.9, "CCSD(T)": 84.0, "ωB97M-V in C-PCM": 70.0}}, "other_minima": [{"point": "intermediate 4", "what": "an adduct", "molecules": "Si₂H₅OF₂⁻ + 2 HF + 2 H₂O", "free_energy_at_25_C_kJ_per_mol": {"ωB97M-V": 28.5, "PBE0-D3(BJ)": 26.1, "r²SCAN-D4": 22.6, "LC-ωPBE-D3(BJ)": 29.9, "CCSD(T)": 38.3, "ωB97M-V in C-PCM": 21.0}, "energy_without_thermal_terms_by_ωB97M-V_kJ_per_mol": -43.7, "centre": "Si2", "centre's_charge": 1.33, "centre's_neighbours": [{"atoms": "Si2–Si4", "group": "SiH₃, which leaves", "length_ang": 2.355, "bond_order": 0.91, "charge": 0.28}, {"atoms": "Si2–F1", "group": "F", "length_ang": 1.762, "bond_order": 0.43, "charge": -0.64, "hydrogen_bonds_accepted": 1, "angle_from_the_leaving_atom": 94}, {"atoms": "Si2–F3", "group": "F", "length_ang": 1.751, "bond_order": 0.45, "charge": -0.67, "hydrogen_bonds_accepted": 0, "angle_from_the_leaving_atom": 89}, {"atoms": "Si2–O8", "group": "OH", "length_ang": 1.719, "bond_order": 0.62, "charge": -0.82, "hydrogen_bonds_accepted": 1, "angle_from_the_leaving_atom": 119}, {"atoms": "Si2–H10", "group": "H", "length_ang": 1.484, "bond_order": 0.86, "charge": -0.23, "angle_from_the_leaving_atom": 124}]}], "net_reaction": {"about": "That bond's reaction with the neutral reagent, between separate molecules in the continuum with no explicit water, each at 1 mol/L but for water, which is pure. Against eight measured equilibria, ωB97M-V's net reactions are 28 kJ/mol (109%) too favourable for the four in which HF replaces a borate's OH, and 6 (47%) off on average for the rest. Against the NBS tables (Wagman et al., J. Phys. Chem. Ref. Data 11, Suppl. 2, 1982), ωB97M-V in SMD hydrates a lone HF 14 kJ/mol (43%) too weakly, and a water 4 kJ/mol (16%) too strongly, which by itself makes the side with HF too high.", "smiles": "F + F[SiH](F)[SiH3] >> F[SiH](F)F + [SiH4]", "free_energy_at_25_C_kJ_per_mol": {"ωB97M-V": -156.7, "PBE0-D3(BJ)": -136.1, "r²SCAN-D4": -154.7, "LC-ωPBE-D3(BJ)": -141.0, "CCSD(T)": -155.5, "ωB97M-V in C-PCM": -158.4}, "energy_without_thermal_terms_by_ωB97M-V_kJ_per_mol": -151.4}, "other_saddles_or_held_points": {"about": "These are the structures' own B3LYP-D4 energies, with no thermal terms, above the reactants' complex. None is on the paths above.", "list": [{"between": ["the reactants' complex", "intermediate 4"], "is_a_saddle": false, "energy_kJ_per_mol": 21.4, "changing_bonds_ang": ["Si–O 3.37"]}, {"between": ["intermediate 4", "intermediate 1"], "is_a_saddle": true, "energy_kJ_per_mol": 37.8, "changing_bonds_ang": ["Si–F 2.30", "Si–O 1.83", "F–H 1.29", "F–H 1.23", "O–H 1.02", "O–H 1.13", "O–H 1.09"]}, {"between": ["the products' complex", "an intermediate with the bond broken and a new group on the centre"], "is_a_saddle": true, "energy_kJ_per_mol": 43.1, "changing_bonds_ang": ["Si–H 1.98", "O–H 1.14"]}, {"between": ["an intermediate with the bond broken and a new group on the centre", "an adduct"], "is_a_saddle": true, "energy_kJ_per_mol": 66.9, "changing_bonds_ang": ["Si–Si 3.11"]}, {"between": ["the products' complex", "an adduct"], "is_a_saddle": true, "energy_kJ_per_mol": 73.4, "changing_bonds_ang": ["Si–Si 3.13"]}]}, "starts_in_the_search": 7328, "doubts": ["Some of these results are doubtful; see the notes after them."], "series": ["Si–SiH₃, with H or F on the centre, in which what changes is the number of F groups on the centre", "SiHF₂–SiH₃ with each etchant"], "structures_ang": {"the separate cluster": ["F 0.744 1.172 1.769", "Si -0.167 1.025 0.436", "F 0.447 2.118 -0.592", "Si 0.087 -1.126 -0.465", "H -1.520 1.492 0.795", "H -0.664 -1.192 -1.743", "H 1.530 -1.375 -0.700", "H -0.457 -2.113 0.500"], "the reactants' complex": ["F -1.216 1.861 1.856", "Si -0.796 1.494 0.317", "F -1.003 2.973 -0.366", "Si 1.471 0.964 0.236", "F -0.537 -0.842 1.428", "F -0.563 -2.611 -0.030", "O -0.121 0.990 -2.391", "O -0.343 -1.748 -2.572", "O 0.662 -0.794 3.813", "H -1.886 0.677 -0.230", "H 2.022 0.878 1.615", "H 2.218 2.034 -0.479", "H 1.707 -0.324 -0.457", "H -0.548 -1.780 0.663", "H -0.894 1.382 -2.822", "H -0.241 0.015 -2.495", "H -1.141 -2.039 -3.039", "H -0.447 -2.088 -1.653", "H 0.226 -0.822 2.929", "H 1.431 -0.220 3.678"], "saddle 1": ["F -1.221 1.797 1.978", "Si -0.799 1.407 0.446", "F -0.996 2.918 -0.211", "Si 1.480 0.984 0.220", "F -0.594 -0.664 1.393", "F -0.713 -2.540 0.032", "O -0.063 0.969 -2.535", "O -0.276 -1.790 -2.559", "O 0.664 -0.813 3.766", "H -1.896 0.683 -0.207", "H 2.097 0.902 1.574", "H 2.171 2.074 -0.519", "H 1.729 -0.300 -0.477", "H -0.660 -1.705 0.644", "H -0.923 1.327 -2.798", "H -0.181 -0.010 -2.563", "H -1.029 -2.108 -3.080", "H -0.458 -2.091 -1.642", "H 0.203 -0.763 2.897", "H 1.462 -0.279 3.640"], "intermediate 1": ["F 2.257 -1.084 0.931", "Si 0.539 -1.409 1.043", "F 0.531 -1.749 -0.590", "Si 0.084 0.769 1.818", "F -1.197 -1.747 1.081", "F 0.530 2.012 -1.693", "O -2.920 -0.383 -0.554", "O -0.817 0.075 -2.195", "O 3.006 0.837 -0.972", "H 0.793 -2.588 1.900", "H -1.083 1.381 1.128", "H -0.274 0.680 3.264", "H 1.231 1.710 1.710", "H -0.073 1.208 -1.895", "H -2.385 -0.882 0.102", "H -3.233 0.400 -0.074", "H -1.644 0.020 -1.643", "H -0.278 -0.669 -1.863", "H 2.780 0.162 -0.304", "H 2.153 1.258 -1.194"], "saddle 2": ["F -1.468 -2.931 -0.720", "Si 0.080 -2.144 -0.836", "F 0.419 -2.795 -2.363", "Si -1.031 -0.164 -1.514", "F -0.301 -1.337 1.211", "F 1.639 -1.274 -0.796", "O 0.389 0.801 1.923", "O -1.639 2.401 1.329", "O 2.374 1.066 0.241", "H 0.695 -3.200 0.007", "H -1.602 -0.286 -2.895", "H -0.187 1.069 -1.556", "H -2.203 0.202 -0.656", "H 3.247 0.961 0.649", "H 0.045 -0.230 1.588", "H -0.342 1.452 1.700", "H -2.102 1.941 0.609", "H -1.374 3.253 0.945", "H 1.179 1.015 1.331", "H 2.181 0.201 -0.196"], "intermediate 2": ["F -1.121 1.927 -0.201", "Si -1.158 0.888 -1.670", "F -0.738 2.258 -2.656", "Si 1.162 0.345 -1.386", "F -1.618 -0.540 -0.583", "F -1.209 -0.183 -3.048", "O 1.395 -2.352 1.430", "O -0.226 1.445 2.215", "O -0.781 -0.988 1.723", "H -2.627 1.173 -1.797", "H 1.887 1.035 -0.267", "H 1.453 -1.112 -1.135", "H 2.001 0.650 -2.593", "H 1.255 -3.313 1.438", "H 0.065 -1.551 1.634", "H 1.678 -2.146 0.521", "H -0.501 1.734 1.306", "H 0.728 1.615 2.262", "H -0.500 -0.041 2.029", "H -1.145 -0.844 0.777"], "saddle 3": ["F 0.836 0.907 2.788", "Si -0.423 0.370 1.794", "F 0.645 -0.701 1.071", "Si 0.409 2.655 -0.104", "F -1.066 -0.660 2.923", "F -1.605 -0.103 0.589", "O 0.955 -0.036 -1.986", "O 0.205 -3.267 0.063", "O -0.984 -1.549 -1.436", "H -1.177 1.628 1.990", "H 0.838 3.527 1.062", "H -0.975 3.242 -0.334", "H 1.146 3.415 -1.209", "H 0.841 0.665 -1.279", "H -1.363 -1.003 -0.683", "H 0.911 0.442 -2.830", "H 0.992 -3.695 -0.311", "H 0.547 -2.542 0.624", "H -0.192 -0.955 -1.772", "H -0.541 -2.340 -0.960"], "intermediate 3": ["F -2.136 1.566 2.512", "Si -1.953 -0.006 1.921", "F -2.642 0.427 0.492", "Si 1.672 2.005 -1.116", "F -0.323 0.138 1.945", "F -1.758 -1.625 1.286", "O -0.995 0.252 -1.913", "O 2.157 -1.533 -0.247", "O -0.310 -1.914 -0.866", "H -2.728 -0.571 3.034", "H 1.597 3.024 0.016", "H 2.675 2.757 -1.986", "H 2.713 1.101 -0.433", "H -0.197 0.863 -1.737", "H -0.846 -1.915 -0.024", "H -1.679 0.554 -1.287", "H 2.353 -1.747 0.680", "H 2.323 -0.569 -0.325", "H -0.593 -1.016 -1.362", "H 0.672 -1.793 -0.593"], "saddle 4": ["F -2.098 1.569 2.524", "Si -1.960 -0.005 1.921", "F -2.600 0.476 0.480", "Si 1.637 1.987 -1.104", "F -0.327 0.082 1.986", "F -1.815 -1.615 1.276", "O -0.942 0.225 -1.848", "O 2.206 -1.551 -0.237", "O -0.320 -1.919 -0.903", "H -2.785 -0.543 3.013", "H 1.548 3.064 -0.031", "H 2.569 2.716 -2.061", "H 2.716 1.142 -0.414", "H -0.122 0.853 -1.659", "H -0.850 -1.947 -0.068", "H -1.644 0.535 -1.244", "H 2.403 -1.775 0.687", "H 2.360 -0.586 -0.299", "H -0.619 -0.884 -1.398", "H 0.643 -1.822 -0.620"], "the products' complex": ["F -0.604 0.101 -2.679", "Si -1.698 0.876 -1.736", "F -1.376 2.339 -2.527", "Si 2.224 1.199 -0.199", "F -1.085 1.498 -0.337", "F -1.996 -0.608 -0.904", "O 0.690 -1.591 2.262", "O -0.121 -2.469 -0.213", "O -1.048 0.592 2.395", "H -3.126 0.960 -2.077", "H 3.705 1.090 -0.150", "H 1.848 2.158 -1.265", "H 1.651 -0.134 -0.495", "H 0.466 -2.284 2.901", "H -1.086 0.879 1.467", "H -0.433 -0.177 2.386", "H 0.423 -1.958 1.382", "H -0.785 -1.804 -0.494", "H 0.618 -2.350 -0.829", "H 1.733 1.684 1.112"], "saddle 5": ["F -0.928 1.639 2.254", "Si -1.391 1.165 0.687", "F -3.009 0.987 1.105", "Si 1.206 1.996 -0.122", "F -0.981 -0.433 1.087", "F -1.688 0.605 -0.938", "O 0.832 -2.366 1.657", "O 1.368 -1.251 -0.580", "O -0.692 -1.613 -1.986", "H -1.445 2.580 0.212", "H 0.898 2.749 -1.399", "H 2.690 1.713 -0.347", "H 1.321 3.135 0.863", "H 0.485 -3.271 1.601", "H -0.556 -1.489 -2.939", "H 0.048 -1.790 1.762", "H 1.228 -1.793 0.285", "H 1.204 -0.290 -0.312", "H 0.567 -1.474 -1.216", "H -1.160 -0.799 -1.672"], "intermediate 4": ["F 1.410 0.515 0.985", "Si 0.899 -1.092 1.497", "F 0.323 -2.645 2.066", "Si 0.900 -1.957 -0.693", "F -1.594 1.732 1.551", "F -2.471 0.114 -2.304", "O -1.455 2.010 -1.169", "O -0.535 -0.362 2.101", "O 1.250 1.948 -1.302", "H 2.059 -1.159 2.419", "H 1.359 -1.018 -1.755", "H 1.773 -3.164 -0.773", "H -0.474 -2.404 -1.065", "H -0.468 2.007 -1.294", "H -1.576 1.931 -0.198", "H -1.129 0.853 1.781", "H -1.169 -0.989 2.485", "H 1.379 1.410 -0.488", "H 1.561 1.378 -2.022", "H -2.040 0.891 -1.823"]}, "notes_on_the_results": {"doubts": ["The structures' own method gives a barrier 33 kJ/mol higher, so ωB97M-V's own saddle may lie elsewhere."]}, "run_times": ["search by a learned potential (OrbMol-v2) plus a model of solvation, 2 runs (12 to 20 atoms): 333 to 1,351 s each on 16 vCPUs (AMD EPYC).", "convergence of saddles, with the descents to their ends, by B3LYP-D4 in C-PCM water, in PySCF, 13 runs (20 atoms): 189 to 506 s each on 8 vCPUs (AMD EPYC, Intel Xeon).", "relaxation of the lowest candidates by B3LYP-D4 in C-PCM water, in PySCF, 7 runs (20 atoms): 49 to 1,290 s each on 8 vCPUs (AMD EPYC, Intel Xeon).", "vibrations by B3LYP-D4 in C-PCM water, in PySCF, 11 runs (20 atoms): 268 to 484 s each on 16 vCPUs (AMD EPYC, Intel Xeon).", "search by a learned potential (OrbMol-v2) plus a model of solvation, 4 runs (2 to 8 atoms): 11 to 21 s each on 4 vCPUs (AMD EPYC).", "relaxation of the lowest candidates by B3LYP-D4 in C-PCM water, in PySCF, 5 runs (2 to 12 atoms): 12 to 105 s each on 4 vCPUs (AMD EPYC).", "vibrations by B3LYP-D4 in C-PCM water, in PySCF, 5 runs (2 to 12 atoms): 7 to 189 s each on 4 vCPUs (AMD EPYC).", "def2-TZVPD single points in PySCF, in four functionals in SMD water, and in ωB97M-V also in C-PCM and a vacuum, 16 runs (2 to 20 atoms): 11 to 524 s each on 4 vCPUs (AMD EPYC, Intel Xeon)."]}